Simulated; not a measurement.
{"property": "adsorption energy", "adsorbate": "Cl", "adsorbate_name": "chlorine atom", "adsorbate_formula": "Cl", "surface": "bare θ-TaN(0001), ending in Ta", "series": ["Adsorption of single atoms on bare θ-TaN(0001), ending in Ta, changing the element", "Adsorption of Cl on the bare close-packed faces of TiN, TaN and WC, changing the compound"], "definition": "The energy of the slab with one adsorbate, less those of the relaxed clean slab and the free adsorbate, so that a negative one means binding. It has no zero-point, thermal or spin–orbit term.", "method": "Plane-wave PAW DFT, with a dipole correction and Gaussian smearing of 0.2 eV, extrapolated to none. r²SCAN+rVV10 relaxed the slabs at a cutoff of 570 eV with a shifted 2×2 mesh, and their energies are single points with a shifted 3×3 mesh. rev-vdW-DF2, vdW-DF2 and RPBE each relaxed the lowest structure and its references again, with no search of its own (so a looser form may be lower in it) and with the slab scaled to its own lattice, at 510 eV (570 for vdW-DF2). The free adsorbate is in a box, at Γ with 0.01 eV of smearing. The DFT code's cutoffs are the middle of a smooth edge, and its single points have its search for lower electronic states. The slab's runs have no spin, and that with the adsorbate was tested for a magnetic state.", "slab": "The slab was cut from the bulk crystal, with 7 atomic layers, and Ta outermost on both sides. The lowest 3 are held at the bulk's places. Its cell has 48 Ta and 36 N, and one adsorbate on one side, which is 1.12 per nm².", "search": "The learned potential PET-MAD with D3 and another learned potential proposed poses from 128 starts and 8 further moves. DFT took a few steps in 2 trials, and went on to relax 2. The search didn't look for reactions with the surface or for sites beneath it, which may lie lower. Starts were put in contact, so a barrier may lie between the gas and a structure here.", "known_errors": "Against 5 measured energies of small molecules on RuO₂, IrO₂ and TiN, r²SCAN+rVV10 failed our check. It missed them by 0.47 eV on average (41% of their mean), mostly binding too strongly. The other methods' errors in the energies were 31% in rev-vdW-DF2, 17% in vdW-DF2 and 36% in RPBE. None of those adsorbates had Cl. Against the RPA on its own structures, on Cu, Ru, Mo and TiN, r²SCAN+rVV10 bound molecules more strongly by 0.42 eV on average (44%, in 38 cases), and atoms and radicals by 0.45 eV (12%, in 17). rev-vdW-DF2 did so by 21% and 13%. In 70 random cases, two searches that were at least as thorough as this one differed by over 0.05 eV in five (by up to 1.2 eV, or about 50%), and in a sixth only one of them found a minimum with the molecule whole. So a lower structure is missed in a few per cent or more. In 25 cases, 1.3 to 2 times the area moved the energy by 0.02 eV on average (1%), and 0.19 at most. On ten metallic faces two more held layers moved CO's and O's energies by 0.06 eV on average (2%), and by 0.13 at most.", "notes": ["θ-TaN has the structure of WC, and isn't the usual hexagonal phase, ε. Barrier films are mostly cubic or amorphous.", "The energies here count from a higher, metastable form."], "adsorption_energy_eV": {"r²SCAN+rVV10": -5.33, "rev-vdW-DF2": -5.08, "vdW-DF2": -4.49, "RPBE": -4.5}, "the_same_from_half_of_Cl2_eV": {"r²SCAN+rVV10": -4.02, "rev-vdW-DF2": -3.66, "vdW-DF2": -3.35, "RPBE": -3.2}, "in_r²SCAN+rVV10": {"geometry": {"about": "A bond here is a distance within 0.4 Å of the sum of two covalent radii, or 0.3 Å with H.", "binding": "It is bonded to 3 Ta of the surface, in a hollow with an atom of the next layer beneath it.", "bonds_to_the_surface": {"adsorbate Cl to surface Ta (which had 3 N among its neighbours)": {"ang": [2.51, 2.53, 2.53], "bond_index_ICOBI": [0.43, 0.41, 0.41]}}, "height_of_its_lowest_Cl_over_the_outermost_Ta_ang": 1.82, "largest_move_in_the_slab_but_for_H_ang": {"Ta": 0.07}, "shortest_distance_to_its_periodic_images_ang": 10.15}, "parts_of_the_energy_eV": {"straining_the_slab": 0.13, "joining_the_two_in_those_shapes": -5.46}, "rVV10's_term_within_the_whole_eV": -0.2, "bader_charges_e": {"net_on_the_adsorbate's_atoms": -0.7, "at_its_closest_bonds_before_and_after": {"surface Ta (which had 3 N among its neighbours)": [0.79, 0.98]}}, "work_function_clean_and_covered_eV": [5.23, 4.96], "d_band_centre_of_the_clean_site_from_the_fermi_level_eV": {"Ta": 1.42}, "moments_muB": {"free_adsorbate": 1.0, "clean_slab": 0.0, "slab_with_the_adsorbate": 0.0, "of_which_on_the_adsorbate_by_hirshfeld": 0.0}, "vibrations": {"about": "Harmonic and unscaled. The slab is fixed but for atoms bonded to the adsorbate (unless 6.5 or more times as heavy as their partner), so some modes are partly the slab's. The zero-point change is with all of it fixed. The adsorbed list has only modes with over 12% of their kinetic energy on the adsorbate. Modes against the surface are rough, and those under 100 cm⁻¹ aren't listed.", "adsorbed_per_cm": [301], "change_of_zero_point_energy_on_adsorption_eV": 0.04}, "other_relaxed_structures": [{"binding": "It is bonded to 3 Ta of the surface, in a hollow with no atom of the next layer beneath it.", "closest_bonds": ["adsorbate Cl to surface Ta (which had 3 N among its neighbours), 2.54 Å", "adsorbate Cl to surface Ta (which had 3 N among its neighbours), 2.56 Å"], "energy_from_the_same_zero_eV": -4.88}], "structure": {"about": "In Å, from the slab's nearest atom, with z along the outward normal.", "cell_ang": [[10.15, 0.0, 0.0], [-5.075, 8.79, 0.0], [0.0, 0.0, 26.0]], "adsorbate": ["Cl 0.87 1.50 1.81"], "nearest_atoms_of_the_slab": ["Ta 0.00 0.00 0.00", "Ta 0.00 3.04 0.00", "Ta 2.63 1.52 0.00", "N 0.88 1.52 -1.43", "Ta -2.54 1.52 -0.01", "Ta 2.58 -1.44 -0.01", "Ta 2.58 4.47 -0.01", "N 0.88 -1.42 -1.47", "N -1.67 0.05 -1.47", "N -1.66 2.99 -1.47"]}}, "as_the_other_functionals_relaxed_it": {"rev-vdW-DF2": {"lattice_longer_by_percent": 0.3, "bond_from_its_Cl_to_Ta_ang": 2.52}, "vdW-DF2": {"lattice_longer_by_percent": 2.7, "bond_from_its_Cl_to_Ta_ang": 2.6}, "RPBE": {"lattice_longer_by_percent": 1.2, "bond_from_its_Cl_to_Ta_ang": 2.55}}, "orbital_levels_from_the_vacuum_eV": {"about": "An empty level within 1.2 eV of the vacuum is left out.", "r²SCAN+rVV10": {"free_adsorbate": {"highest_filled": -8.41, "lowest_empty": -7.13}}}, "runs_below": "They are those on the slab with its adsorbate, and any that ran out of memory. The references' had like inputs, and are left out with their warnings. The first steps were stopped after six on purpose, which the DFT code can call a failure.", "run_times": ["relaxations with a learned potential, and not DFT (85 atoms): 5 s on one shared H100.", "search for poses with the learned potential PET-MAD-S 1.6.0 and D3 (85 atoms): 213 s on 16 vCPUs (AMD EPYC).", "r²SCAN+rVV10 first steps from several poses in the DFT code (85 atoms): 265 s on 8 vCPUs (AMD EPYC).", "r²SCAN+rVV10 forces at displaced structures, for vibrations, in the DFT code (85 atoms): 2,994 s on 8 vCPUs (Intel Xeon).", "r²SCAN+rVV10 single point (85 atoms): 3,466 s on 16 vCPUs (AMD EPYC).", "r²SCAN+rVV10 single point (85 atoms): 492 s on 8 vCPUs (AMD EPYC).", "run in the DFT code that needed more memory: 405 s on 8 vCPUs (AMD EPYC).", "rev-vdW-DF2 relaxation (85 atoms): 80 s on 8 vCPUs (AMD EPYC).", "rev-vdW-DF2 single point (85 atoms): 87 s on 8 vCPUs (AMD EPYC).", "vdW-DF2 relaxation (85 atoms): 162 s on 8 vCPUs (AMD EPYC).", "vdW-DF2 single point (85 atoms): 112 s on 8 vCPUs (AMD EPYC).", "RPBE relaxation (85 atoms): 83 s on 8 vCPUs (AMD EPYC).", "RPBE single point (85 atoms): 97 s on 8 vCPUs (AMD EPYC)."]}